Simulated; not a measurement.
{"formula": "Li3Pu2HfSe6", "space_group": "C2/m", "property": "band gap", "method": {"name": "HSE06, without phonons or spin–orbit coupling", "program": "dft", "known_error": "In our tests HSE06 left no gap in two magnets that are measured to have one of about 1 eV or more."}, "notes": ["The calculation keeps the crystal's symmetry, so it could miss a gap that needs orbitals or charges to order, or atoms to pair.", "The remaining notes are on the crystal's structure and ground state.", "A partly filled 5f shell has several states in r²SCAN, and a calculation can end in one that is up to 0.1 eV per atom above the lowest, with another gap and another ranking of the magnetic orders. In our tests, r²SCAN's volumes for metals with moments on plutonium ran from 6% too small to 10% too large.", "The ground state's moments on plutonium are the spins alone, without the orbital moments that spin–orbit coupling brings. The real moments on plutonium, and their order, may be quite different, and in many such metals they vanish.", "DFT can miss strong correlation in the 5f bands of plutonium, so the real states at the Fermi level may be quite different.", "r²SCAN can give a metal moments that are too large, or that the real one lacks, and can choose the wrong order."], "caution": "The crystal's structure or ground state is in some doubt; see the notes after the results.", "structure": {"cell": {"a": 7.017, "b": 12.357, "c": 6.844, "beta": 109.54}, "sites": [["Li", "2a", 0, 0, 0], ["Li", "4g", 0, 0.3494, 0], ["Pu", "4h", 0, 0.1682, 0.5], ["Hf", "2d", 0, 0.5, 0.5], ["Se", "4i", 0.2669, 0, 0.7462], ["Se", "8j", 0.2351, 0.3468, 0.7521]], "relaxed_in": "r²SCAN", "starting_structure": "a calculated one from the Alexandria database"}, "values": {"band_gap_eV": 0.0}, "ground_state": {"method": "r²SCAN", "program": "dft", "energy_above_hull_meV_per_atom": 31, "band_gap_eV": 0.0, "band_gap_with_spin_orbit_eV": 0.0, "magnetic_order": "ferromagnetic", "kind_of_order_is_decided_in_this_method": false}, "notes_on_the_results": {"notes": ["It isn't counted as a half-metal in HSE06: the minority spin has a gap of 2.73 eV, but the Fermi level lies at or beyond its upper edge.", "The remaining notes are on the crystal's structure and ground state.", "The magnetic order is undecided, since the lowest states are too close to rank with confidence."]}, "run_times": {"this_property": ["HSE06 single point with band energies (12 atoms, 4×4×4 k-mesh, bands at 9 k-points, spin-polarised): 39 min on 16 vCPUs (Intel Xeon).", "HSE06 single point with band energies (12 atoms, 4×4×4 k-mesh, bands at 9 k-points, spin-polarised): 48 min on 32 vCPUs (Intel Xeon).", "PBEsol+U single point, 3 runs (12 atoms, 12 k-points, spin-polarised): 25 s to 1.9 min each on 4 vCPUs (Intel Xeon), summing to 2.8 min.", "PBEsol+U search for the lowest filling of the orbitals (12 atoms, 12 k-points, spin-polarised, light settings): 12 min on 4 vCPUs (Intel Xeon).", "Together these used 37 vCPU-hours."]}}